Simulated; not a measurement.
{"formula": "Cu2MgCr4S8", "space_group": "R-3m", "property": "effective masses", "method": {"name": "r²SCAN without spin–orbit coupling or phonons, as the bare bands' conductivity masses, averaged over each edge's carriers at 300 K", "program": "The DFT code and BoltzTraP2 26.3.1", "known_error": "We have no test on magnets, whose masses depend strongly on the functional."}, "notes": ["A carrier's mass is the harmonic mean over directions.", "The distance to the next band is the least at one k-point, among the states within 0.1 eV of the edge.", "A density-of-states mass is that of one band with both spins which would hold as many carriers.", "Spin–orbit coupling splits a degenerate valence top, and can make the holes' density-of-states mass lighter.", "The moments are held in their order, which a real crystal may have lost at 300 K. Another order, even of nearly the same energy, can halve or double a heavy mass.", "Coordinates of k are in the reciprocal axes of the conventional cell.", "The remaining notes are on the crystal's structure and ground state.", "r²SCAN can choose the wrong magnetic order, or give one to a crystal that really has none."], "caution": "Some of these results are doubtful; see the notes after them.", "values": {"electron_mass_mₑ": 0.78, "electron_masses_by_direction_mₑ": {"in the ab plane": 0.9, "along c": 0.61}, "electron_density_of_states_mass_mₑ": 1.1, "effective_density_of_conduction_states_at_300_K_per_cm3": 2.7e+19, "conduction_bottom_at": "zone-boundary point k = (0, 0.5, 1)", "distance_to_the_next_conduction_band_of_its_spin_eV": 0.55, "distance_to_the_conduction_bottom_of_the_other_spin_eV": 0.28, "hole_mass_mₑ": 2.5, "hole_masses_by_direction_mₑ": {"in the ab plane": 3.3, "along c": 1.7}, "hole_density_of_states_mass_mₑ": 3.3, "effective_density_of_valence_states_at_300_K_per_cm3": 1.5e+20, "valence_top_at": "Γ", "distance_to_the_next_valence_band_of_its_spin_eV": 0.0, "distance_to_the_valence_top_of_the_other_spin_eV": 0.07}, "structure": {"cell": {"a": 7, "c": 17.822}, "sites": [["Cu", "6c", 0, 0, 0.1407], ["Mg", "3a", 0, 0, 0], ["Cr", "3b", 0, 0, 0.5], ["Cr", "9e", 0.5, 0, 0], ["S", "6c", 0, 0, 0.2635], ["S", "18h", 0.1576, 0.8424, 0.5852]], "relaxed_in": "r²SCAN", "starting_structure": "a calculated one from the Materials Project"}, "ground_state": {"method": "r²SCAN", "program": "dft", "energy_above_hull_meV_per_atom": 20, "magnetic_order": "ferromagnetic"}, "notes_on_the_results": {"notes": ["Two bands of one spin meet at the valence top, to within 5 meV.", "The gap of these bands, 0.49 eV, is well under HSE06's, 0.98, but HSE06 can overstate the gaps of such compounds, so either may be the nearer.", "The real crystal may be a metal, without these band edges.", "The remaining notes are on the crystal's structure and ground state.", "The crystal's relaxation began in space group P1 with 15 atoms in the primitive cell, and ended within 0.03 Å of the higher symmetry of space group R-3m.", "Learned potentials relaxed some other structures of this formula and put them higher, and DFT didn't calculate them, so one may still be lower.", "Without a U, the gap in r²SCAN of a compound with moments on an open d shell can be several times too narrow."]}, "run_times": {"this_property": ["r²SCAN single point with band energies, 5 runs (15 atoms, 192 k-points, spin-polarised): from 39 s (bands at 112 k-points) to 1.8 min (bands at 320 k-points) on 16 vCPUs (AMD EPYC), summing to 5.8 min.", "BoltzTraP2, band interpolation and Boltzmann transport (15 atoms, 8 bands, 642 irreducible k-points): 10 s on 4 vCPUs (Intel Xeon).", "Together these used 94 vCPU-minutes."]}}